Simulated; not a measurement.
{"formula": "PdSbTe", "space_group": "P2_13", "property": "shifts of the vibrations at Γ with pressure", "method": {"name": "harmonic modes at Γ, from force constants by perturbation theory in r²SCAN, in cells with 2% less and more volume, with the shape and atoms relaxed", "program": "The DFT code, with our own scripts for the modes and their slopes", "known_error": "In our only test on a metal, Sb, the slope was nearly twice the measured one, while in 14 insulators without moments, half of 62 measured slopes, all under 10 cm⁻¹ per GPa, were met within 0.4."}, "notes": ["A Grüneisen parameter is −d ln ν/d ln V, and a slope is that times the frequency over the bulk modulus, both at zero pressure and 0 K.", "In our tests, two codes' Grüneisen parameters differed by up to 0.15 for lines above 170 cm⁻¹, and mostly by up to 0.4 for those from 90 to 150, and none under 90 was compared. For a line near 90 cm⁻¹ that pressure softens fast, they were −5.9 and −4.4.", "In our tests on 20 non-magnetic metals in r²SCAN, 1.5 times the k-points along each axis changed the highest line's Grüneisen parameter by 3% or less in 18, and by 10 and 14% in the other two.", "The k-points can move a metal's low modes far: in our tests a denser mesh raised one by half in one metal, and made a large imaginary one real in another.", "The values leave out spin–orbit coupling."], "caution": "Some of these results are doubtful; see the notes after them.", "structure": {"cell": {"a": 6.61}, "sites": [["Pd", "4a", 0.2453, 0.2453, 0.2453], ["Sb", "4a", 0.6239, 0.6239, 0.6239], ["Te", "4a", 0.8753, 0.8753, 0.8753]], "relaxed_in": "r²SCAN", "starting_structure": "a measured one from the Crystallography Open Database"}, "values": {"highest_mode_slope_cm-1_per_GPa": 4.3, "highest_mode_gruneisen_parameter": 2.13, "least_gruneisen_parameter_of_modes_from_50_cm-1": 0.0, "modes": [{"frequency_cm-1": 63, "symmetry": "T", "allowed_in": "Raman and infrared", "gruneisen_parameter": 0.0, "slope_cm-1_per_GPa": 0.0, "kinetic_energy_and_motion": "Te 40%, Sb 39%, Pd 21%"}, {"frequency_cm-1": 69, "symmetry": "A", "allowed_in": "Raman", "gruneisen_parameter": 0.9, "slope_cm-1_per_GPa": 0.7, "kinetic_energy_and_motion": "Sb 45%, Te 43%"}, {"frequency_cm-1": 80, "symmetry": "E", "allowed_in": "Raman", "gruneisen_parameter": 0.5, "slope_cm-1_per_GPa": 0.5, "kinetic_energy_and_motion": "Pd 39%, Sb 34%, Te 27%"}, {"frequency_cm-1": 99, "symmetry": "T", "allowed_in": "Raman and infrared", "gruneisen_parameter": 0.2, "slope_cm-1_per_GPa": 0.3, "kinetic_energy_and_motion": "Pd 40%, Sb 31%, Te 29%"}, {"frequency_cm-1": 113, "symmetry": "E", "allowed_in": "Raman", "gruneisen_parameter": 2.1, "slope_cm-1_per_GPa": 2.8, "kinetic_energy_and_motion": "Te 61%, Sb 38%"}, {"frequency_cm-1": 114, "symmetry": "T", "allowed_in": "Raman and infrared", "gruneisen_parameter": 2.1, "slope_cm-1_per_GPa": 2.8, "kinetic_energy_and_motion": "Te 61%, Sb 37%"}, {"frequency_cm-1": 137, "symmetry": "A", "allowed_in": "Raman", "gruneisen_parameter": 1.8, "slope_cm-1_per_GPa": 2.8, "kinetic_energy_and_motion": "Pd 87%"}, {"frequency_cm-1": 140, "symmetry": "T", "allowed_in": "Raman and infrared", "gruneisen_parameter": 2.3, "slope_cm-1_per_GPa": 3.9, "kinetic_energy_and_motion": "Pd 87%; stretches Pd–Te and Pd–Sb"}, {"frequency_cm-1": 141, "symmetry": "T", "allowed_in": "Raman and infrared", "gruneisen_parameter": 1.9, "slope_cm-1_per_GPa": 3.2, "kinetic_energy_and_motion": "Te 56%, Sb 34%; stretches Pd–Te"}, {"frequency_cm-1": 144, "symmetry": "A", "allowed_in": "Raman", "gruneisen_parameter": 0.8, "slope_cm-1_per_GPa": 1.4, "kinetic_energy_and_motion": "Sb 52%, Te 48%"}, {"frequency_cm-1": 155, "symmetry": "T", "allowed_in": "Raman and infrared", "gruneisen_parameter": 1.3, "slope_cm-1_per_GPa": 2.4, "kinetic_energy_and_motion": "Te 50%, Sb 44%"}, {"frequency_cm-1": 163, "symmetry": "T", "allowed_in": "Raman and infrared", "gruneisen_parameter": 2.2, "slope_cm-1_per_GPa": 4.3, "kinetic_energy_and_motion": "Sb 47%, Pd 47%; stretches Pd–Sb"}, {"frequency_cm-1": 163, "symmetry": "E", "allowed_in": "Raman", "gruneisen_parameter": 2.7, "slope_cm-1_per_GPa": 5.1, "kinetic_energy_and_motion": "Pd 60%, Sb 28%; stretches Pd–Sb and Pd–Te"}, {"frequency_cm-1": 171, "symmetry": "T", "allowed_in": "Raman and infrared", "gruneisen_parameter": 2.13, "slope_cm-1_per_GPa": 4.3, "kinetic_energy_and_motion": "Pd 57%, Sb 32%; stretches Pd–Sb and Pd–Te"}], "bulk_modulus_GPa": 85}, "ground_state": {"method": "r²SCAN", "program": "dft", "energy_above_hull_meV_per_atom": 0, "magnetic_order": "none"}, "notes_on_the_results": {"notes": ["If it's really a metal, free electrons largely hide the infrared lines.", "A separate calculation of its harmonic spectrum, by frozen waves, found no imaginary mode at its own wavevectors."]}, "run_times": {"this_property": ["r²SCAN relaxation in a fixed cell, 3 runs (12 atoms, 432 k-points): from 26 s (4 steps) to 33 s (3 steps) on 16 vCPUs, summing to 86 s.", "r²SCAN DFPT Γ-point phonons with their ground state, 3 runs (12 atoms, 432 k-points): 16 to 22 min each on 16 vCPUs (AMD EPYC), summing to 56 min.", "Together these used 15 vCPU-hours."]}}